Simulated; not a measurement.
{"formula": "PtP2", "space_group": "Pa-3", "property": "phonon spectrum", "method": {"name": "harmonic phonons by finite displacements in r²SCAN", "program": "The DFT code for the forces and phonopy 4.13 for the interpolation, with our own scripts for the force constants and sums", "known_error": "In our tests of r²SCAN on insulators without moments, the highest optical frequency at Γ, without any longitudinal shift, was typically 1.3% from the measured one (91 crystals) and the entropy at 298 K 1.2% (62), with nine in ten within about 6 and 4%, but one soft polar mode was 30% too low."}, "notes": ["The force constants are from frozen waves at 5 distinct wavevectors, on a superlattice that is at least 16 Å across.", "The LO–TO splitting is from Born charges and ε∞ found by perturbation theory with r²SCAN.", "The sums over the modes are given whether or not the crystal survives to each temperature, and leave out anharmonicity and thermal expansion.", "An instability between the calculated wavevectors could be missed, as could a weak one to a uniform strain.", "The Debye temperature is that of a Debye spectrum with the same mean frequency, and can lie far from the usual one, which rests on the sound waves.", "The dispersion's lines are in the reciprocal axes of the conventional cell, and run from Γ up to the wave that doubles the primitive cell. A point with * is interpolated, which is least sure for the lowest branches, and can make a real mode imaginary. At ζ = 0 the longitudinal modes have their shift for that direction.", "The values leave out spin–orbit coupling.", "The remaining notes are on the crystal's structure and ground state.", "The gap in r²SCAN is typically 20 to 30% too narrow, by our tests."], "caution": "The crystal's structure or ground state is in some doubt; see the notes after the results.", "structure": {"cell": {"a": 5.725}, "sites": [["Pt", "4a", 0, 0, 0], ["P", "8c", 0.39, 0.39, 0.39]], "relaxed_in": "r²SCAN", "starting_structure": "a measured one from the Crystallography Open Database"}, "values": {"has_imaginary_modes": false, "highest_frequency_cm-1": 526, "optical_frequencies_at_gamma_cm-1": [129, 136, 136, 136, 144, 144, 171, 171, 171, 281, 299, 299, 299, 353, 353, 353, 353, 353, 368, 368, 368, 368, 368, 383, 383, 383, 434, 434, 434, 482, 508, 508, 508], "frequencies_at_zone_boundary_cm-1": {"X": [93, 93, 95, 95, 150, 150, 152, 152, 158, 158, 162, 162, 276, 276, 287, 287, 348, 348, 352, 352, 357, 357, 372, 372, 376, 376, 381, 381, 407, 407, 440, 440, 502, 502, 514, 514], "M": [128, 128, 128, 128, 139, 139, 139, 139, 167, 167, 167, 167, 263, 263, 263, 263, 343, 343, 343, 343, 372, 372, 372, 372, 384, 384, 384, 384, 422, 422, 422, 422, 517, 517, 517, 517], "R": [136, 136, 136, 136, 140, 140, 140, 140, 180, 180, 180, 180, 241, 241, 241, 241, 336, 336, 336, 336, 391, 391, 391, 391, 393, 393, 393, 393, 412, 412, 412, 412, 526, 526, 526, 526]}, "dispersion_cm-1": {"(ζ, 0, 0)": {"ζ = 0": [0, 0, 0, 129, 136, 136, 136, 144, 144, 171, 171, 172, 281, 299, 299, 309, 353, 353, 353, 353, 364, 368, 368, 368, 368, 368, 383, 383, 384, 434, 434, 434, 482, 508, 508, 508], "ζ = 1/4*": [49, 49, 93, 125, 128, 143, 144, 146, 149, 167, 168, 169, 277, 290, 293, 299, 350, 351, 352, 360, 361, 361, 368, 369, 370, 374, 377, 381, 386, 431, 437, 439, 490, 505, 511, 511], "ζ = 1/2": [93, 93, 95, 95, 150, 150, 152, 152, 158, 158, 162, 162, 276, 276, 287, 287, 348, 348, 352, 352, 357, 357, 372, 372, 376, 376, 381, 381, 407, 407, 440, 440, 502, 502, 514, 514]}, "(ζ, ζ, 0)": {"ζ = 0": [0, 0, 0, 129, 136, 136, 136, 144, 144, 171, 171, 172, 281, 299, 299, 309, 353, 353, 353, 353, 364, 368, 368, 368, 368, 368, 383, 383, 384, 434, 434, 434, 482, 508, 508, 508], "ζ = 1/4*": [70, 85, 114, 130, 135, 138, 142, 144, 157, 163, 168, 168, 271, 284, 284, 288, 347, 347, 353, 354, 362, 362, 369, 373, 375, 377, 380, 384, 386, 431, 432, 440, 498, 510, 511, 514], "ζ = 1/2": [128, 128, 128, 128, 139, 139, 139, 139, 167, 167, 167, 167, 263, 263, 263, 263, 343, 343, 343, 343, 372, 372, 372, 372, 384, 384, 384, 384, 422, 422, 422, 422, 517, 517, 517, 517]}, "(ζ, ζ, ζ)": {"ζ = 0": [0, 0, 0, 129, 136, 136, 136, 144, 144, 171, 171, 172, 281, 299, 299, 309, 353, 353, 353, 353, 364, 368, 368, 368, 368, 368, 383, 383, 384, 434, 434, 434, 482, 508, 508, 508], "ζ = 1/4": [95, 95, 130, 133, 138, 138, 146, 146, 148, 165, 170, 170, 265, 275, 275, 276, 343, 343, 348, 348, 365, 370, 370, 379, 381, 381, 383, 383, 390, 430, 430, 438, 505, 514, 514, 517], "ζ = 1/2": [136, 136, 136, 136, 140, 140, 140, 140, 180, 180, 180, 180, 241, 241, 241, 241, 336, 336, 336, 336, 391, 391, 391, 391, 393, 393, 393, 393, 412, 412, 412, 412, 526, 526, 526, 526]}}, "density_of_states": {"bin_width_cm-1": 40, "percent_of_modes": [0, 1, 5, 18, 9, 0, 8, 3, 12, 23, 9, 0, 10, 1]}, "mean_frequency_cm-1": 302, "mean_frequency_by_element_cm-1": {"Pt": 158, "P": 375}, "debye_temperature_of_the_mean_frequency_K": 580, "widest_gap_cm-1": 61, "branch_groups": [{"branches": 12, "range_cm-1": [0, 180], "kinetic_energy_percent": {"Pt": 92}}, {"branches": 4, "range_cm-1": [241, 309], "kinetic_energy_percent": {"P": 92}}, {"branches": 16, "range_cm-1": [336, 441], "kinetic_energy_percent": {"P": 96}}, {"branches": 4, "range_cm-1": [482, 526], "kinetic_energy_percent": {"P": 100}}], "zero_point_energy_meV_per_atom": 56.3, "vibrational_free_energy_meV_per_atom": {"50 K": 56, "100 K": 55, "200 K": 45, "298 K": 28, "600 K": -64, "1000 K": -244}, "vibrational_entropy_J_per_K_mol_atoms": {"50 K": 1.0, "100 K": 4.7, "200 K": 13.4, "298 K": 20.9, "600 K": 36.6, "1000 K": 48.9}, "isochoric_heat_capacity_J_per_K_mol_atoms": {"50 K": 2.8, "100 K": 8.4, "200 K": 16.8, "298 K": 20.5, "600 K": 23.7, "1000 K": 24.5}, "isochoric_specific_heat_at_298_K_J_per_g_K": 0.24, "mean_on_site_force_constant_N_per_m": {"Pt": 332, "P": 271}, "rms_displacement_along_one_axis_at_298_K_Å": {"Pt": 0.047, "P": 0.055}, "rms_displacement_along_one_axis_at_0_K_Å": {"Pt": 0.025, "P": 0.04}}, "ground_state": {"method": "r²SCAN", "program": "dft", "energy_above_hull_meV_per_atom": 0, "magnetic_order": "none"}, "notes_on_the_results": {"notes": ["The optical frequencies at Γ are without the shift of the longitudinal modes, which takes none above the highest.", "The zone's boundary is listed only where a wave doubles the cell. The softest mode there has 81% of its kinetic energy on Pt and 19% on P, and moves the atoms mostly across the wavevector. Pt moves furthest.", "The remaining notes are on the crystal's structure and ground state.", "Learned potentials relaxed some other structures of this formula and put them higher, and DFT didn't calculate them, so one may still be lower."]}, "run_times": {"this_property": ["r²SCAN single point, 5 runs (12 atoms, 128 k-points): 9 to 30 s each on 4 vCPUs (AMD EPYC), summing to 1.8 min.", "r²SCAN single point, 18 runs: from 13 s (24 atoms, 64 k-points) to 42 s (48 atoms, 32 k-points) on 16 vCPUs (AMD EPYC), summing to 6.9 min.", "r²SCAN DFPT permittivity and Born charges with their ground state (12 atoms, 5×5×5 k-mesh, 8×8×8 k-mesh for the density and further k-points of its own for the field's response): 30 s on 16 vCPUs (AMD EPYC).", "phonopy, phonon spectrum and thermal properties from given force constants (12 atoms): 2 s on 4 vCPUs (Intel Xeon).", "phonopy, phonon density of states from given force constants (12 atoms): 2 s on 4 vCPUs (Intel Xeon).", "phonopy, phonon dispersion from given force constants (12 atoms): 1 s on 4 vCPUs (Intel Xeon).", "Together these used 2.1 vCPU-hours."]}}